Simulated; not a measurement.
{"fragment": "CHCHCH", "formula": "C3H3", "face": "CoSi₂(111)", "about": "Part of a network of reactions for the thermal atomic layer deposition of CoSi2 on itself. The slab was cut from the crystal at rev-vdW-DF2's lattice (a = 5.349 Å), and is 10.7 Å thick, with its lowest 50% of atoms held and Si outermost. In rev-vdW-DF2 it had the lowest surface energy of 18 endings of 9 low-index faces that aren't polar, each in its smallest cell, at chemical potentials midway between those of the film's equilibria with its two neighbouring solids. In rev-vdW-DF2's tests of this slab with Cl, CO and an adatom, a finer k-mesh than the energies' moved an energy of adsorption by up to 0.02 eV (1.6%), a wider cell (where the site was the same) by 0.01 eV (1.2%), and more held layers by 0.09 eV (7.5%), where the percentages are of those energies' mean size.", "method": "Plane-wave PAW DFT. rev-vdW-DF2 made the structures and vibrations, from starts that learned potentials proposed, and r²SCAN+rVV10, optB88-vdW and RPBE are single points on those structures. optB88-vdW is close kin to rev-vdW-DF2, so their agreement shows little, and RPBE has no dispersion, so it binds large fragments too weakly. A star marks what is adsorbed. Each fragment is alone in its cell on a clean face, where a film that grows is crowded and rough. Energies are electronic, with no zero-point energy unless they say so. The slab is Co36Si72, with its lowest 54 atoms held, in a cell of 1.12 nm² by 27.5 Å, with a dipole correction. Its k-mesh is 2×2 shifted for structures and 3×3 shifted for energies, which are extrapolated from a Gaussian smearing of 0.2 eV. Each energy had a search for lower electronic states. rev-vdW-DF2's also tested for a magnet, and the other methods have spin only where it found one. Free molecules and solids were relaxed in rev-vdW-DF2 too, in cells and meshes of their own, and each method has one cutoff for them and the slab. Atoms count as bonded within 1.22 times the sum of their covalent radii plus 0.1 Å, and hollows of different stacking aren't told apart. Wavenumbers are with the slab held still, so by the reduced mass the stretch of a bond to one of its atoms is too low, by up to about half where that atom is much the lighter.", "search": "The learned potential PET-MAD relaxed 112 starts, which were made by docking it at random sites. It then tried 64 changes to the lowest. Another learned potential relaxed 144 more starts. DFT relaxed 4 of the proposed structures.", "known_errors": ["Against 9 binding energies of H, O and small molecules on Ru, Rh and Ir, derived from measurements, the mean absolute error was 0.33 eV (29% of the mean size) in rev-vdW-DF2, 0.49 (43%) in r²SCAN+rVV10, 0.33 (29%) in optB88-vdW and 0.29 (25%) in RPBE. In rev-vdW-DF2, all of them were too strong. RPBE's error is mostly that of NH₃ and two alkanes, which it binds too weakly or not at all. In rev-vdW-DF2, 7 differences between them of over 0.2 eV (0.61 on average) were 25% off, and 100% had the right sign. So rev-vdW-DF2 missed our pass mark (0.2 eV and 25%, with differences under 50% off and 85% right in sign). Trends between faces are barely tested. No measured case had a halogen, a precursor or a large ligand, or was on Mo or a compound.", "A random 75 early fragments were searched again, about three times as hard and from another seed. In rev-vdW-DF2 that found a state over 0.1 eV lower (3% of a mean formation energy) in 6 of them, by at most 0.8 eV. The larger ones among them had had about 50 to 65 starts on PET-MAD, where later ones have 112."], "first_starts_that_became_something_else_on_PET-MAD": {"cyclo[CHCHCH]*": 4}, "formation_energy_eV": {"reaction": "3 CH4(g) → CHCHCH* + 4.5 H2(g)", "rev-vdW-DF2": 3.2, "r²SCAN+rVV10": 3.42, "optB88-vdW": 3.22, "RPBE": 4.14, "range": "0.94 eV, 27% of their mean size (0.22 eV without RPBE)", "signs": "agree"}, "in_rev-vdW-DF2": {"bonded": "C to 1 Co and 1 Si (×2)", "bonds_to_the_slab_Å": {"C1–Si(s)": [1.92], "C1–Co(s)": [2.06], "C5–Si(s)": [1.87], "C5–Co(s)": [2.35]}, "own_bonds_Å": {"C1–H2": 1.1, "C1–C3": 1.44, "C3–H4": 1.1, "C3–C5": 1.4, "C5–H6": 1.09}, "bader_charge_e": -1.42, "bader_charges_e": {"C1": -0.77, "H2": 0.04, "C3": 0.0, "H4": 0.04, "C5": -0.78, "H6": 0.05}, "work_function_eV": {"clean": 5.15, "with_it": 4.65}, "d_band_centre_of_the_bonded_atoms_when_clean_eV": -1.26, "largest_move_of_a_slab_atom_Å": 0.17, "wavenumbers_cm-1": "121 212 262 337 469 516 686 748 781 911 1012 1099 1198 1265 1382 2953 2989 3084", "poses_and_their_eV_above_it_on_the_structures_mesh": [["C to 1 Co and 1 Si (×2)", 0.0], ["C to 1 Si; C to 1 Co and 1 Si", 0.01], ["C to 1 Co and 1 Si (×2)", 0.14]], "structure_Å": "C1 0.00 0.00 1.29; H2 0.87 0.07 1.96; C3 -1.22 -0.30 1.98; H4 -1.27 -0.01 3.04; C5 -2.28 -1.04 1.47; H6 -3.09 -1.32 2.15; Co(s) 0.24 -0.80 -0.60; Si(s) 0.19 1.47 0.06; Co(s) -3.48 -0.70 -0.53; Si(s) -1.63 -1.98 -0.01"}, "run_times": ["a search for a fragment's poses with the learned potential PET-MAD (114 atoms): 602 s on 16 vCPUs (AMD EPYC).", "relaxations with a learned potential, and not DFT (114 atoms): 21 s on one shared H100.", "rev-vdW-DF2 relaxation of a slab, 5 runs (108 to 114 atoms): 32 to 211 s each on 16 vCPUs (AMD EPYC).", "rev-vdW-DF2 single point on a slab, with a search for lower electronic states, 4 runs (108 to 114 atoms): 19 to 419 s each on 16 vCPUs (AMD EPYC).", "r²SCAN+rVV10 single point on a slab, with a search for lower electronic states, 2 runs (108 to 114 atoms): 115 to 304 s each on 16 vCPUs (AMD EPYC).", "optB88-vdW single point on a slab, with a search for lower electronic states, 2 runs (108 to 114 atoms): 45 to 89 s each on 16 vCPUs (AMD EPYC).", "RPBE single point on a slab, with a search for lower electronic states, 2 runs (108 to 114 atoms): 34 to 68 s each on 16 vCPUs (AMD EPYC).", "rev-vdW-DF2 force constants of an adsorbate by finite differences in the DFT code (114 atoms): 611 s on 16 vCPUs (AMD EPYC)."]}